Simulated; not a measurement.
{"formula": "La(TeO3)Cl", "space_group": "Pnma", "property": "electric field gradients and quadrupole couplings", "method": {"name": "r²SCAN", "program": "dft", "known_error": "In our tests on 74 crystals, 83 quadrupole couplings of various elements lay typically 10% from the measured ones, and within 25% four times in five, though small ones can be far off."}, "notes": ["The gradients are for atoms at rest. Vzz is the tensor's principal value of largest size. A coupling is the size of eQVzz/h, for the isotope's tabulated quadrupole moment Q (Stone, IAEA, INDC(NDS)-0833, 2021). A site's number counts its element's sites in the structure's order.", "Spin–orbit coupling is left out, which can move the gradients at and beside Te. In our tests it moved some heavy elements' by next to nothing, and Bi's in Bi₂Se₃ by over half.", "The remaining notes are on the crystal's structure and ground state.", "The gap in r²SCAN is typically 20 to 30% too narrow, by our tests."], "values": {"sites": {"La": {"Vzz_1e21_V_per_m2": -12.1, "asymmetry": 0.53, "isotope": "139La", "quadrupole_coupling_size_MHz": 60.1, "highest_NQR_line_MHz": 12.5}, "Te": {"Vzz_1e21_V_per_m2": -46.0, "asymmetry": 0.26}, "Cl": {"Vzz_1e21_V_per_m2": 2.65, "asymmetry": 0.42, "Vzz_axis": "at 14° to its shortest bond (to La)", "isotope": "35Cl", "quadrupole_coupling_size_MHz": 5.23, "highest_NQR_line_MHz": 2.69}, "O1": {"Vzz_1e21_V_per_m2": 9.76, "asymmetry": 0.17, "isotope": "17O", "quadrupole_coupling_size_MHz": 6.04, "highest_NQR_line_MHz": 1.8}, "O2": {"Vzz_1e21_V_per_m2": 9.91, "asymmetry": 0.06, "isotope": "17O", "quadrupole_coupling_size_MHz": 6.13, "highest_NQR_line_MHz": 1.84}}}, "structure": {"cell": {"a": 7.561, "b": 7.374, "c": 9.514}, "sites": [["La", "4c", 0.1061, 0.25, 0.0371], ["Te", "4c", 0.1879, 0.25, 0.6284], ["Cl", "4c", 0.4509, 0.25, 0.18], ["O", "4c", 0.2433, 0.25, 0.8179], ["O", "8d", 0.1516, 0.5715, 0.0661]], "relaxed_in": "r²SCAN", "starting_structure": "a guess, made by putting other elements into another crystal's structure, and relaxing or resizing it with learned potentials"}, "ground_state": {"method": "r²SCAN", "program": "dft", "energy_above_hull_meV_per_atom": 0, "magnetic_order": "none"}, "notes_on_the_results": {"notes": ["By Löwdin's projections, Cl's p orbital along the axis of Vzz holds 1.79 electrons, and the two across it 1.89 each on average. These counts move charge from anions to cations, so they compare only between sites with like neighbours, and to about 0.03 electron. In our tests an imbalance of under 0.2 electron followed the gradient poorly."]}, "run_times": {"this_property": ["r²SCAN single point with electric field gradients (24 atoms, 72 k-points): 14 s on 16 vCPUs (Intel Xeon).", "r²SCAN single point (24 atoms, 72 k-points): 21 s on 16 vCPUs (Intel Xeon).", "Together these used 9.3 vCPU-minutes."]}}